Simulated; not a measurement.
{"formula": "ZrFe4Ga", "space_group": "F-43m", "property": "magnetic moments under pressure", "method": {"name": "r²SCAN, from cells of slightly less and more volume with the shape and atoms relaxed, at 0 K", "program": "dft", "known_error": "In our tests of r²SCAN on three strongly magnetic metals, the net moment's fall with pressure was within 12% of the measured one in two of them, but three times too small in YFe₂, and in 29 crystals whose d ln m/d ln V was 1 or more, another meta-GGA found no magnetic order in half, and typically differed by a factor of two in the rest."}, "notes": ["The remaining notes are on the crystal's structure and ground state.", "r²SCAN puts the magnetic metals Cr, Fe and Co too low in energy beside many of their compounds, so one that has been made can seem unstable, most of all where that element is among its competing phases.", "r²SCAN can give a metal moments that are too large, or that the real one lacks, and can choose the wrong order."], "caution": "Some of these results are doubtful; see the notes after them.", "values": {"log_moment_slope_with_log_volume": 1.69, "hydrostatic_bulk_modulus_GPa": 106}, "structure": {"cell": {"a": 6.908}, "sites": [["Zr", "4a", 0, 0, 0], ["Fe", "16e", 0.6253, 0.6253, 0.6253], ["Ga", "4c", 0.25, 0.25, 0.25]], "relaxed_in": "r²SCAN", "starting_structure": "a calculated one from the Alexandria database"}, "ground_state": {"method": "r²SCAN", "program": "dft", "energy_above_hull_meV_per_atom": 115, "magnetic_order": "ferrimagnetic"}, "notes_on_the_results": {"notes": ["With 2% less and more volume (steps of 0.02 in ln V), and the shape and atoms relaxed, in the same magnetic order, the pressure changes by +2.29 and −1.97 GPa, which is a bulk modulus of 106 GPa.", "The integral of the spin density's size, which is 1.90 μB per atom, changes by −3.45% when squeezed and by +3.31% when stretched, so d ln m/d ln V is 1.69. The net moment changes by −0.288 and +0.336 μB per formula unit.", "Its elastic constants give a hydrostatic bulk modulus of 97.4 GPa instead, so the modulus and any slopes are rough."]}, "run_times": {"this_property": ["r²SCAN relaxation in a fixed cell, 3 runs (6 atoms, 10×10×10 k-mesh, spin-polarised, 3 steps): 10 to 12 s each on 16 vCPUs (AMD EPYC), summing to 33 s."]}}